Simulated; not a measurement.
{"formula": "Sr5TeSe4", "space_group": "I4/m", "property": "infrared spectrum", "method": {"name": "r²SCAN+rVV10, from the harmonic vibrations at Γ and the Born charges, with the response to a field in r²SCAN", "program": "dft", "known_error": "In our tests of r²SCAN on 200 measured infrared and Raman lines of 41 crystals, half of the frequencies were within 1.6% and nine in ten within 7%, soft ones worst, but no intensity was compared with a measurement."}, "notes": ["By symmetry, the optical modes are 4Ag + 4Bg + 2Eg, seen in Raman spectra alone; 3Au + 5Eu, seen in infrared spectra alone; and 2Bu, seen in neither.", "Only a few kinds of bond are examined in naming a mode's motion, so it may also stretch others.", "The lines are at their harmonic, transverse frequencies. Stability away from Γ wasn't calculated. Intensities are areas, averaged over directions and for a mole of the formula as it's written. A relative one has the largest as 100, and is null where symmetry forbids the line. Brackets give the direction of the field that is absorbed. Only the main shares of the kinetic energy are given.", "The values leave out spin–orbit coupling.", "The remaining notes are on the crystal's structure and ground state.", "The gap in r²SCAN+rVV10 is typically 20 to 30% too narrow, by our tests.", "With spin–orbit coupling a gap in r²SCAN+rVV10 is usually too narrow, so it needn't be nearer the real one than the gap without."], "caution": "Some of these results are doubtful; see the notes after them.", "structure": {"cell": {"a": 10.001, "c": 6.344}, "sites": [["Sr", "2a", 0, 0, 0], ["Sr", "8h", 0.1907, 0.3953, 0], ["Te", "2b", 0, 0, 0.5], ["Se", "8h", 0.1025, 0.6991, 0]], "relaxed_in": "r²SCAN+rVV10", "starting_structure": "a calculated one from the Alexandria database"}, "values": {"infrared_active_lines": 8, "strongest_line_cm-1": 150, "its_intensity_km_per_mol": 547, "total_intensity_km_per_mol": 1878, "highest_polar_longitudinal_frequency_cm-1": 200, "lines": [{"frequency_cm-1": 66, "symmetry": "Au (∥ c)", "relative_intensity": 0, "raman_active": false, "kinetic_energy": "Te 48%, Sr 44%"}, {"frequency_cm-1": 82, "symmetry": "Eg", "relative_intensity": null, "raman_active": true, "kinetic_energy": "Sr 60%, Se 40%"}, {"frequency_cm-1": 84, "symmetry": "Bu", "relative_intensity": null, "raman_active": false, "kinetic_energy": "Sr 58%, Se 42%"}, {"frequency_cm-1": 87, "symmetry": "Eu (⊥ c)", "relative_intensity": 6, "raman_active": false, "kinetic_energy": "Sr 59%, Te 36%"}, {"frequency_cm-1": 100, "symmetry": "Ag", "relative_intensity": null, "raman_active": true, "kinetic_energy": "Sr 81%, Se 19%"}, {"frequency_cm-1": 104, "symmetry": "Bg", "relative_intensity": null, "raman_active": true, "kinetic_energy": "Sr 52%, Se 48%"}, {"frequency_cm-1": 104, "symmetry": "Eu (⊥ c)", "relative_intensity": 1, "raman_active": false, "kinetic_energy": "Sr 51%, Se 26%, Te 24%"}, {"frequency_cm-1": 111, "symmetry": "Bg", "relative_intensity": null, "raman_active": true, "kinetic_energy": "Se 61%, Sr 39%"}, {"frequency_cm-1": 111, "symmetry": "Ag", "relative_intensity": null, "raman_active": true, "kinetic_energy": "Se 70%, Sr 30%"}, {"frequency_cm-1": 125, "symmetry": "Au (∥ c)", "relative_intensity": 97, "raman_active": false, "kinetic_energy": "Se 56%, Sr 43%", "motion": "stretches Sr–Se"}, {"frequency_cm-1": 127, "symmetry": "Eu (⊥ c)", "relative_intensity": 88, "raman_active": false, "kinetic_energy": "Se 65%, Sr 33%", "motion": "stretches Sr–Se"}, {"frequency_cm-1": 132, "symmetry": "Eg", "relative_intensity": null, "raman_active": true, "kinetic_energy": "Se 60%, Sr 40%", "motion": "stretches Sr–Se"}, {"frequency_cm-1": 132, "symmetry": "Bu", "relative_intensity": null, "raman_active": false, "kinetic_energy": "Se 58%, Sr 42%", "motion": "stretches Sr–Se"}, {"frequency_cm-1": 135, "symmetry": "Bg", "relative_intensity": null, "raman_active": true, "kinetic_energy": "Sr 80%, Se 20%", "motion": "stretches Sr–Se"}, {"frequency_cm-1": 135, "symmetry": "Ag", "relative_intensity": null, "raman_active": true, "kinetic_energy": "Se 73%, Sr 27%", "motion": "stretches Sr–Se"}, {"frequency_cm-1": 136, "symmetry": "Eu (⊥ c)", "relative_intensity": 35, "raman_active": false, "kinetic_energy": "Sr 51%, Se 35%"}, {"frequency_cm-1": 150, "symmetry": "Eu (⊥ c)", "relative_intensity": 100, "raman_active": false, "kinetic_energy": "Sr 57%, Se 34%", "motion": "stretches Sr–Se"}, {"frequency_cm-1": 152, "symmetry": "Ag", "relative_intensity": null, "raman_active": true, "kinetic_energy": "Sr 62%, Se 38%", "motion": "stretches Sr–Se"}, {"frequency_cm-1": 152, "symmetry": "Bg", "relative_intensity": null, "raman_active": true, "kinetic_energy": "Se 71%, Sr 29%", "motion": "stretches Sr–Se"}, {"frequency_cm-1": 173, "symmetry": "Au (∥ c)", "relative_intensity": 16, "raman_active": false, "kinetic_energy": "Sr 63%, Te 37%", "motion": "stretches Sr–Te"}]}, "ground_state": {"method": "r²SCAN+rVV10", "program": "dft", "energy_above_hull_meV_per_atom": 18, "magnetic_order": "none"}, "notes_on_the_results": {"notes": ["The second strongest line, at 125 cm⁻¹, is 97% as strong as the strongest, so a small error could make them change places.", "The Born charges, as means over directions and each element's atoms, are 2.35 for Sr, −2.17 for Te and −2.39 for Se."]}, "run_times": {"this_property": ["r²SCAN+rVV10 finite-difference Γ-point phonons with their ground state (10 atoms, 45 k-points): 39 s on 16 vCPUs (AMD EPYC).", "r²SCAN DFPT permittivity and Born charges with their ground state (10 atoms, 45 k-points, further k-points of its own for the field's response): 23 s on 16 vCPUs (AMD EPYC).", "Together these used 17 vCPU-minutes."]}}